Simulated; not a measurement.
{"formula": "Sr3Al3NbSi2O14", "space_group": "P321", "property": "phonon spectrum", "method": {"name": "harmonic phonons by finite displacements in r²SCAN", "program": "The DFT code for the forces and phonopy 4.13 for the interpolation, with our own scripts for the force constants and sums", "known_error": "In our tests of r²SCAN on insulators without moments, the highest optical frequency at Γ, without any longitudinal shift, was typically 1.3% from the measured one (91 crystals) and the entropy at 298 K 1.2% (62), with nine in ten within about 6 and 4%, but one soft polar mode was 30% too low."}, "notes": ["The force constants are from frozen waves at 4 distinct wavevectors, on a superlattice that is at least 10 Å across.", "The LO–TO splitting is from Born charges and ε∞ found by perturbation theory with r²SCAN.", "The optical frequencies at Γ are without the shift of the longitudinal modes.", "The sums over the modes are given whether or not the crystal survives to each temperature, and leave out anharmonicity and thermal expansion.", "An instability between the calculated wavevectors could be missed, as could a weak one to a uniform strain.", "The Debye temperature is that of a Debye spectrum with the same mean frequency, and can lie far from the usual one, which rests on the sound waves.", "The dispersion's lines are in the reciprocal axes of the conventional cell, and run from Γ up to the wave that doubles the primitive cell. A point with * is interpolated, which is least sure for the lowest branches, and can make a real mode imaginary. At ζ = 0 the longitudinal modes have their shift for that direction.", "The remaining notes are on the crystal's structure and ground state.", "In a wide-gap oxide of Ti, V, Nb, Ta, Mo or W, the gap in r²SCAN is typically 0 to 15% below the measured edge of absorption, by our tests."], "structure": {"cell": {"a": 8.229, "c": 5.009}, "sites": [["Sr", "3e", 0.426, 0, 0], ["Al", "3f", 0.7421, 0, 0.5], ["Nb", "1a", 0, 0, 0], ["Si", "2d", "1/3", "2/3", 0.4708], ["O", "2d", "1/3", "2/3", 0.7897], ["O", "6g", 0.1026, 0.2231, 0.7632], ["O", "6g", 0.1649, 0.6938, 0.3412]], "relaxed_in": "r²SCAN", "starting_structure": "a calculated one from the Materials Cloud three-dimensional crystals database, as copied in the data set Massive Atomic Diversity"}, "values": {"has_imaginary_modes": false, "highest_frequency_cm-1": 1049, "optical_frequencies_at_gamma_cm-1": [77, 108, 108, 113, 124, 124, 133, 142, 142, 154, 168, 168, 189, 189, 189, 202, 202, 219, 219, 223, 233, 266, 270, 296, 296, 314, 314, 327, 327, 338, 353, 353, 379, 379, 393, 436, 436, 458, 458, 459, 487, 487, 541, 551, 567, 567, 613, 613, 625, 648, 669, 669, 712, 712, 725, 772, 772, 834, 904, 904, 926, 928, 955, 955, 994, 1001], "highest_longitudinal_frequency_at_gamma_cm-1": 1049, "frequencies_at_zone_boundary_cm-1": {"M": [69, 70, 76, 91, 95, 95, 105, 118, 121, 125, 142, 144, 147, 168, 171, 180, 180, 201, 202, 214, 223, 234, 243, 250, 261, 266, 276, 301, 317, 321, 322, 331, 337, 353, 358, 359, 388, 398, 424, 441, 443, 453, 484, 494, 499, 550, 560, 597, 598, 619, 624, 631, 640, 644, 655, 719, 725, 744, 773, 777, 839, 903, 922, 928, 941, 952, 992, 997, 998], "L": [82, 96, 97, 108, 108, 109, 114, 120, 123, 131, 135, 141, 153, 165, 168, 184, 185, 193, 199, 207, 211, 225, 234, 240, 247, 253, 257, 266, 281, 295, 328, 331, 340, 344, 358, 392, 397, 410, 446, 447, 448, 465, 473, 487, 493, 510, 569, 573, 601, 613, 622, 635, 646, 653, 658, 704, 734, 740, 754, 755, 893, 909, 924, 930, 930, 941, 956, 1020, 1027], "A": [99, 99, 105, 105, 110, 113, 113, 113, 130, 136, 136, 137, 154, 154, 175, 175, 191, 196, 196, 209, 209, 223, 232, 232, 232, 240, 271, 278, 278, 280, 324, 324, 339, 379, 386, 386, 388, 388, 440, 440, 460, 460, 471, 499, 499, 500, 570, 570, 586, 616, 616, 626, 651, 651, 672, 729, 729, 745, 753, 753, 900, 905, 905, 928, 933, 947, 947, 1014, 1049]}, "dispersion_cm-1": {"(ζ, 0, 0)": {"ζ = 0": [0, 0, 0, 77, 108, 109, 113, 124, 124, 133, 142, 153, 154, 168, 173, 189, 189, 190, 202, 213, 219, 223, 233, 238, 265, 270, 296, 301, 314, 322, 327, 328, 338, 353, 353, 379, 382, 393, 436, 442, 458, 459, 487, 487, 509, 541, 551, 567, 583, 613, 616, 625, 648, 669, 674, 712, 725, 754, 772, 782, 834, 904, 926, 928, 934, 955, 993, 994, 1001], "ζ = 1/4*": [40, 44, 64, 83, 103, 106, 108, 118, 122, 132, 138, 144, 150, 166, 176, 184, 191, 199, 209, 210, 213, 224, 239, 251, 264, 269, 285, 295, 313, 316, 325, 337, 342, 351, 353, 370, 383, 397, 438, 440, 445, 456, 486, 490, 504, 550, 551, 580, 590, 615, 622, 626, 645, 659, 665, 715, 726, 750, 772, 779, 836, 903, 924, 928, 937, 954, 992, 995, 1000], "ζ = 1/2": [69, 70, 76, 91, 95, 95, 105, 118, 121, 125, 142, 144, 147, 168, 171, 180, 180, 201, 202, 214, 223, 234, 243, 250, 261, 266, 276, 301, 317, 321, 322, 331, 337, 353, 358, 359, 388, 398, 424, 441, 443, 453, 484, 494, 499, 550, 560, 597, 598, 619, 624, 631, 640, 644, 655, 719, 725, 744, 773, 777, 839, 903, 922, 928, 941, 952, 992, 997, 998]}, "(ζ, ζ, 0)": {"ζ = 0": [0, 0, 0, 77, 108, 109, 113, 124, 124, 133, 142, 153, 154, 168, 173, 189, 189, 190, 202, 213, 219, 223, 233, 238, 265, 270, 296, 301, 314, 322, 327, 328, 338, 353, 353, 379, 382, 393, 436, 442, 458, 459, 487, 487, 509, 541, 551, 567, 583, 613, 616, 625, 648, 669, 674, 712, 725, 754, 772, 782, 834, 904, 926, 928, 934, 955, 993, 994, 1001], "ζ = 1/3*": [54, 54, 74, 94, 98, 98, 117, 123, 123, 135, 135, 153, 153, 173, 173, 174, 187, 187, 194, 210, 210, 229, 241, 241, 274, 280, 280, 316, 316, 322, 326, 326, 336, 351, 351, 358, 390, 390, 420, 444, 444, 450, 491, 491, 494, 551, 565, 601, 601, 621, 621, 636, 640, 644, 644, 726, 731, 731, 774, 774, 840, 901, 925, 925, 949, 949, 990, 998, 998], "ζ = 1/2": [69, 70, 76, 91, 95, 95, 105, 118, 121, 125, 142, 144, 147, 168, 171, 180, 180, 201, 202, 214, 223, 234, 243, 250, 261, 266, 276, 301, 317, 321, 322, 331, 337, 353, 358, 359, 388, 398, 424, 441, 443, 453, 484, 494, 499, 550, 560, 597, 598, 619, 624, 631, 640, 644, 655, 719, 725, 744, 773, 777, 839, 903, 922, 928, 941, 952, 992, 997, 998]}, "(0, 0, ζ)": {"ζ = 0": [0, 0, 0, 84, 108, 108, 124, 124, 125, 133, 142, 142, 155, 168, 168, 189, 189, 202, 202, 203, 219, 219, 223, 233, 265, 296, 296, 310, 314, 314, 327, 327, 351, 353, 353, 379, 379, 397, 436, 436, 458, 458, 459, 487, 487, 551, 567, 567, 568, 613, 613, 625, 655, 669, 669, 712, 712, 772, 772, 819, 834, 904, 904, 926, 937, 955, 955, 1001, 1049], "ζ = 1/4*": [61, 64, 92, 104, 111, 111, 116, 125, 128, 137, 141, 142, 144, 156, 174, 177, 187, 194, 198, 205, 206, 218, 227, 247, 256, 261, 274, 289, 291, 304, 323, 329, 347, 367, 380, 380, 383, 392, 437, 438, 457, 462, 469, 489, 498, 515, 563, 573, 584, 612, 618, 630, 659, 660, 660, 714, 721, 758, 771, 772, 878, 904, 905, 928, 936, 950, 952, 1007, 1049], "ζ = 1/2": [99, 99, 105, 105, 110, 113, 113, 113, 130, 136, 136, 137, 154, 154, 175, 175, 191, 196, 196, 209, 209, 223, 232, 232, 232, 240, 271, 278, 278, 280, 324, 324, 339, 379, 386, 386, 388, 388, 440, 440, 460, 460, 471, 499, 499, 500, 570, 570, 586, 616, 616, 626, 651, 651, 672, 729, 729, 745, 753, 753, 900, 905, 905, 928, 933, 947, 947, 1014, 1049]}}, "density_of_states": {"bin_width_cm-1": 100, "percent_of_modes": [5, 22, 15, 12, 10, 6, 9, 7, 1, 9, 3]}, "mean_frequency_cm-1": 432, "mean_frequency_by_element_cm-1": {"Sr": 134, "Al": 461, "Nb": 252, "Si": 594, "O": 479}, "debye_temperature_of_the_mean_frequency_K": 829, "widest_gap_cm-1": 27, "branch_groups": [{"branches": 38, "range_cm-1": [0, 410], "kinetic_energy_percent": {"O": 52, "Sr": 24, "Al": 12}}, {"branches": 11, "range_cm-1": [420, 604], "kinetic_energy_percent": {"O": 80}}, {"branches": 6, "range_cm-1": [612, 674], "kinetic_energy_percent": {"O": 56, "Al": 26, "Si": 17}}, {"branches": 5, "range_cm-1": [701, 819], "kinetic_energy_percent": {"O": 73, "Al": 26}}, {"branches": 9, "range_cm-1": [834, 1049], "kinetic_energy_percent": {"O": 72, "Si": 24}}], "zero_point_energy_meV_per_atom": 80.3, "vibrational_free_energy_meV_per_atom": {"50 K": 80, "100 K": 79, "200 K": 71, "298 K": 56, "600 K": -23, "1000 K": -180}, "vibrational_entropy_J_per_K_mol_atoms": {"50 K": 1.1, "100 K": 4.4, "200 K": 11.4, "298 K": 17.6, "600 K": 31.6, "1000 K": 43.4}, "isochoric_heat_capacity_J_per_K_mol_atoms": {"50 K": 2.7, "100 K": 7.1, "200 K": 13.4, "298 K": 17.3, "600 K": 22.2, "1000 K": 23.9}, "isochoric_specific_heat_at_298_K_J_per_g_K": 0.556, "mean_on_site_force_constant_N_per_m": {"Sr": 112, "Al": 419, "Nb": 495, "Si": 756, "O": 283}, "rms_displacement_along_one_axis_at_298_K_Å": {"Sr": 0.083, "Al": 0.071, "Nb": 0.066, "Si": 0.069, "O": 0.091}, "rms_displacement_along_one_axis_at_0_K_Å": {"Sr": 0.04, "Al": 0.044, "Nb": 0.033, "Si": 0.042, "O": 0.058}, "rms_displacement_by_axis_at_298_K_Å": {"Sr": {"c": 0.081, "perpendicular to c": 0.084}, "Al": {"c": 0.068, "perpendicular to c": 0.072}, "Nb": {"c": 0.061, "perpendicular to c": 0.069}, "Si": {"c": 0.068, "perpendicular to c": 0.07}, "O": {"c": 0.085, "perpendicular to c": 0.094}}}, "ground_state": {"method": "r²SCAN", "program": "dft", "energy_above_hull_meV_per_atom": 0, "magnetic_order": "none"}, "notes_on_the_results": {"notes": ["The zone's boundary is listed only where a wave doubles the cell. The softest mode there has 46% of its kinetic energy on O, 26% on Nb, 16% on Sr and 10% on Al. O moves furthest."]}, "run_times": {"this_property": ["r²SCAN single point (23 atoms, 72 k-points): 22 s on 4 vCPUs (AMD EPYC).", "r²SCAN single point, 109 runs: from 9 s (23 atoms, 72 k-points) to 46 s (46 atoms, 36 k-points) on 16 vCPUs, summing to 43 min.", "r²SCAN DFPT permittivity and Born charges with their ground state (23 atoms, 36 k-points, further k-points of its own for the field's response): 17 s on 16 vCPUs (AMD EPYC).", "phonopy, phonon spectrum and thermal properties from given force constants (23 atoms): 6 s on 4 vCPUs (AMD EPYC).", "phonopy, phonon density of states from given force constants (23 atoms): 3 s on 4 vCPUs (AMD EPYC).", "phonopy, phonon dispersion from given force constants (23 atoms): 1 s on 4 vCPUs (AMD EPYC).", "Together these used 12 vCPU-hours."]}}